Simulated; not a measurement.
{"formula": "SrAg2GeF8", "space_group": "P2/m", "property": "Bader charges", "method": {"name": "r²SCAN, with Bader's analysis of the density", "program": "our DFT code", "known_error": "In our tests on over 100 crystals, our DFT code's and VASP's mean charges of an element differed by 0.01 e in the median, and by about 0.3 e at most, in perchlorates, where our DFT code's match a calculation with all the electrons."}, "notes": ["Sites are numbered by element in the order of the structure's list, and are given only where an element's atoms differ by 0.05 e or more.", "A Bader charge is not an oxidation state: in a salt it's usually smaller, and in an alloy it also counts how the atoms share the space.", "Our own script averages the atoms' charges, and gives any maximum of the density on a bond between two like atoms of a non-metal or metalloid to those atoms.", "The remaining notes are on the crystal's structure and ground state.", "r²SCAN puts Cu's and Ag's filled d levels too high, so such a compound's gap is typically 1 to 2 eV too narrow, and can close."], "values": {"mean_charges_e": {"Ag": 0.8, "Sr": 1.75, "Ge": 2.79, "F": -0.77}, "charges_of_unlike_sites_e": {"F1": -0.8, "F2": -0.74, "F3": -0.77}, "mean_basin_volumes_Å3": {"Ag": 20.6, "Sr": 17.6, "Ge": 5.5, "F": 13.7}}, "structure": {"cell": {"a": 4.37, "b": 7.218, "c": 5.602, "beta": 96.47}, "sites": [["Ag", "2i", 0, 0.2575, 0], ["Sr", "1g", 0.5, 0, 0.5], ["Ge", "1h", 0.5, 0.5, 0.5], ["F", "2m", -0.0013, 0, 0.2587], ["F", "2n", 0.1477, 0.5, 0.3045], ["F", "4o", 0.3754, 0.3146, 0.6866]], "relaxed_in": "r²SCAN", "starting_structure": "a calculated one from the Alexandria database"}, "ground_state": {"method": "r²SCAN", "program": "our DFT code", "energy_above_hull_meV_per_atom": 69, "magnetic_order": "none"}, "run_times": {"this_property": ["Our DFT code, r²SCAN single point with Bader charges (12 atoms, 224 k-points): 22 s on 4 vCPUs (AMD EPYC)."]}}